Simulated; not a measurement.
{"guest": "O", "face": "CoSi₂(110)", "about": "O on the face and between the atoms under it. That bears on whether it gathers at the face of a growing film of CoSi2, or is buried in it. The face was cut from the crystal with a = 5.35 Å, with Co and Si outermost.", "coverage": "8 O atoms in the cell, or 9.9 on each nm². One goes under the face while the others stay on their sites.", "method": "Plane-wave PAW DFT in VASP 6.6.1, with its usual datasets at 450 eV. rev-vdW-DF2 made the structures, from the proposals of the learned potential PET-MAD. RPBE, BEEF-vdW and r²SCAN+rVV10 are single points on those, with all lengths scaled to each one's own lattice. The face is an ideal one, in a small cell with no other defect, and energies are electronic unless they say otherwise. The slab is Co24Si48, 9.5 Å thick with its lowest 24 atoms held, in a cell of 0.81 nm² by 23 Å. Its k-mesh is 2×2 shifted for structures and 4×4 shifted for energies, which are extrapolated from a Gaussian smearing of 0.2 eV, and have a dipole correction. The slab's runs have no spin, and each state was tested for a magnet from one start in rev-vdW-DF2. Against rev-vdW-DF2's, lengths are +0.7% in RPBE, +0.2% in BEEF-vdW, -0.7% in r²SCAN+rVV10. A depth is measured from the surface that a ball of radius 4 Å traces as it rolls over the film's nuclei. An atom is on the face where that is negative, shallow down to 2.15 Å, and deep from there to 4.3 Å.", "search": "PET-MAD relaxed 64 layers on the lone atom's sites, and DFT 3 of them. The layer is the lowest whose atoms all stay apart and on the face. The atom that goes under is PET-MAD's most weakly bound, among those whose removal moves no other by over 0.9 Å, if there are any. PET-MAD relaxed 480 starts of that atom, on the face and under it, and found 128 minima that leave the other atoms on their sites. DFT relaxed the lowest few of each zone. A zone's state is the lowest that ended there. Any structure in which whole planes of the film had slid was set aside, even if lower, since these values are for the unfaulted film. PET-MAD then tried 96 bands between near minima, and 48 pushes of the atom. A top is the highest saddle that DFT converged on the lowest route that was found between two states, and was followed down on both sides. A route may begin at any site on the face whose depth is less than −0.8 Å, since moves along the face are taken to be easier. A lower state or route may exist, and a hop this near the face needn't have the bulk's barrier. Last, as a test, each buried state with a film atom over 0.6 Å off its clean site was shaken at random, by about 0.08 Å an atom, and relaxed again. One such shake can miss an unstable state.", "known_errors": ["Our check against measurements, mostly quoted ones, had only lone atoms in pure metals, with no halogen and only two on a lattice site. It added the interstitials' zero-point energies. For the deepest H's energy against the enthalpy of solution in the bulk, in 14 cases (H), rev-vdW-DF2 was off by a mean 0.11 eV (24% of their mean size), and by 21% in the changes between them, which met our mark. The first figure is 42% in RPBE, 52% in BEEF-vdW and 23% in r²SCAN+rVV10. For the face's state against the deepest, beside the enthalpy of segregation, in 15 cases (C, S, Si and H), rev-vdW-DF2 was off by a mean 0.29 eV (23% of their mean size), and by 56% in the changes between them, which missed our mark. The first figure is 25% in RPBE, 25% in BEEF-vdW and 30% in r²SCAN+rVV10. Those on a lattice site were off by 0.70 eV (50%) and 0.75 eV (79%), against measurements that we had marked beforehand as weak.", "For the barriers against measured ones, most of which are of diffusion in the bulk and were set beside the inner hop's, in 15 cases (C, H, N and O), rev-vdW-DF2 was off by a mean 0.24 eV (18% of their mean size), and by 34% in the changes between them, which missed our mark. The first figure is 17% in RPBE, 19% in BEEF-vdW and 19% in r²SCAN+rVV10.", "In random samples, the differences between a case's states and tops moved by a mean 0.01 eV (1% of their mean size) and at most 0.10 eV, in 174 cases, with two more k-points each way in rev-vdW-DF2. Lone atoms' formation energies then moved by a mean 0.01 eV (1% of their mean size) and at most 0.14 eV, in 171 cases. The Bader charges' grid wasn't tested.", "Our DFT code, a second code with its own datasets, differed on the energies between states and tops by a mean 0.02 eV (1% of their mean size) and at most 0.14 eV, in 122 cases, and in r²SCAN+rVV10 by a mean 0.02 eV (1% of their mean size) and at most 0.15 eV, in 122 cases. It didn't repeat the formation energies.", "On lattice sites, a larger slab moved those differences in rev-vdW-DF2 by a mean 0.11 eV (13% of their mean size) and at most 0.53 eV, in 18 cases, and the formation energies by a mean 0.09 eV (5% of their mean size) and at most 0.59 eV, in 20 cases.", "Between the atoms, a larger slab moved those differences in rev-vdW-DF2 by a mean 0.08 eV (4% of their mean size) and at most 0.37 eV, in 9 cases, and the formation energies by a mean 0.05 eV (4% of their mean size) and at most 0.20 eV, in 9 cases.", "With three times the starts, on the same potential, 1 of 119 states and 1 of 15 tops were new or over 0.05 eV lower."], "states": {"on the face": {"mean_formation_energy_eV": {"from": "H2O less H2, in the gas", "rev-vdW-DF2": -1.25, "RPBE": -0.89, "BEEF-vdW": -1.17, "r²SCAN+rVV10": -1.38, "range": "0.49 eV, 42% of their mean size", "signs": "agree"}, "in_rev-vdW-DF2": {"depth_Å": -1.33, "height_over_the_clean_face's_outermost_atoms_Å": 1.3, "nearest_neighbours_Å": {"Si": [1.68, 1.69]}, "nearest_other_guest_Å": 2.67, "bader_charge_e": -1.56, "largest_move_of_a_film_atom_Å": 0.81, "strain_energy_of_the_film_without_its_guests_on_the_structures_mesh_eV": 4.61, "wavenumbers_cm-1": "214 610 623", "it_and_its_neighbours_Å": "O 0.00 0.00 1.30; Si -0.73 -1.32 0.55; Si 0.52 0.73 -0.14; O 4.17 -0.40 0.74; O 2.46 3.38 1.30; O -3.40 1.69 1.13; O 2.77 -2.68 1.46; O 0.19 -2.65 1.03; O -3.90 -2.70 1.03; O -1.70 3.78 0.74"}}, "shallow": {"energy_over_that_on_the_face_eV": {"rev-vdW-DF2": 0.92, "RPBE": 1.19, "BEEF-vdW": 1.04, "r²SCAN+rVV10": 1.08, "range": "0.27 eV, 26% of their mean size", "signs": "agree"}, "in_rev-vdW-DF2": {"depth_Å": 1.19, "height_over_the_clean_face's_outermost_atoms_Å": -0.82, "nearest_neighbours_Å": {"Si": [1.66, 1.73], "Co": [1.98]}, "nearest_other_guest_Å": 2.61, "bader_charge_e": -1.57, "largest_move_of_a_film_atom_Å": 1.13, "strain_energy_of_the_film_without_its_guests_on_the_structures_mesh_eV": 5.71, "wavenumbers_cm-1": "291 546 773", "it_and_its_neighbours_Å": "O 0.00 0.00 -0.82; Si 0.05 0.18 0.83; Si 1.33 -0.47 -1.82; Co -1.60 -0.65 -1.78; O 0.10 1.84 1.03; O 1.43 -3.20 1.33; O 1.76 3.93 1.22; O -1.25 -0.59 1.39; O -3.81 -0.49 1.00; O 1.44 -0.52 1.33; O -2.69 -2.81 0.74"}}, "deep": {"energy_over_that_on_the_face_eV": {"rev-vdW-DF2": 2.34, "RPBE": 2.61, "BEEF-vdW": 2.55, "r²SCAN+rVV10": 2.72, "range": "0.38 eV, 15% of their mean size", "signs": "agree"}, "in_rev-vdW-DF2": {"depth_Å": 2.6, "height_over_the_clean_face's_outermost_atoms_Å": -2.42, "nearest_neighbours_Å": {"Si": [1.7, 1.72], "Co": [1.91]}, "nearest_other_guest_Å": 3.76, "bader_charge_e": -1.55, "largest_move_of_a_film_atom_Å": 0.95, "strain_energy_of_the_film_without_its_guests_on_the_structures_mesh_eV": 6.41, "wavenumbers_cm-1": "217 619 691", "it_and_its_neighbours_Å": "O 0.00 0.00 -2.42; Si 1.58 -0.46 -1.98; Si -0.31 0.69 -3.96; Co -1.45 -0.58 -1.32; O 0.06 1.73 0.92; O 1.47 -3.22 1.33; O 1.65 3.90 1.16; O -1.37 -0.57 1.73; O -3.94 -0.51 1.10; O 1.24 -0.56 1.09; O -2.73 -2.85 0.86"}}}, "barriers": {"rates": "By transition-state theory for one atom, at kT/h over the highest in free energy of the top and the two states, with no tunnelling or count of equivalent paths. Only that atom vibrates, harmonically and as in rev-vdW-DF2, with modes under 50 cm⁻¹ raised to that. At a top it has the two modes across its own motion.", "°C": [200, 300, 400], "from the face to the shallow state": {"route": "PET-MAD's route has 3 saddles, of which DFT tried the highest 2. DFT tried the tops of 3 routes.", "inward": {"no_single_barrier_or_rate": "On PET-MAD the route passes a minimum 1.3 eV under this state, at a depth of -1.0 Å, from which it has to climb 3.2 eV. If it is that deep, it would hold the atom, and the top's height wouldn't give the time that this way takes.", "top_over_this_state_eV": {"rev-vdW-DF2": 1.82, "RPBE": 2.08, "BEEF-vdW": 1.94, "r²SCAN+rVV10": 2.09, "range": "0.27 eV, 14% of their mean size"}}, "outward": {"no_single_barrier_or_rate": "In rev-vdW-DF2 on the structures' mesh, the route passes a minimum 0.29 eV under this state, at a depth of 1.3 Å, from which it has to climb 1.20 eV. That minimum would hold the atom, and the top's height wouldn't give the time that this way takes.", "top_over_this_state_eV": {"rev-vdW-DF2": 0.91, "RPBE": 0.89, "BEEF-vdW": 0.9, "r²SCAN+rVV10": 1.0, "range": "0.11 eV, 12% of their mean size"}}, "top_in_rev-vdW-DF2": {"depth_Å": 0.42, "height_over_the_clean_face's_outermost_atoms_Å": -0.55, "nearest_neighbours_Å": {"Si": [1.79, 1.83, 1.87]}, "nearest_other_guest_Å": 2.28, "bader_charge_e": -1.66, "largest_move_of_a_film_atom_Å": 2.78, "strain_energy_of_the_film_without_its_guests_on_the_structures_mesh_eV": 4.69, "wavenumbers_cm-1": "350 600", "it_and_its_neighbours_Å": "O 0.00 0.00 -0.55; Si -0.04 -1.25 -1.83; Si -0.05 1.74 0.01; Si -1.14 -0.71 0.76; O -1.09 0.95 1.21; O 0.41 -4.20 1.37; O 0.68 2.88 1.06; O -2.42 -1.36 1.62; O 4.33 -1.36 0.92; O 0.12 -1.59 1.39; O -3.70 -3.69 0.84"}, "minima_on_its_two_sides_in_rev-vdW-DF2": {"outer": {"is": "with one of the film's atoms moved by over 1.5 Å", "depth_Å": 0.05, "eV_against_the_top_on_the_structures_mesh": -1.15}, "inner": {"is": "with one of the film's atoms moved by over 1.5 Å", "depth_Å": 1.27, "eV_against_the_top_on_the_structures_mesh": -1.2}}}, "from the shallow state to the deep state": {"route": "PET-MAD's route has 1 saddle. DFT tried the tops of 2 routes.", "inward": {"barrier_eV": {"rev-vdW-DF2": 2.04, "RPBE": 2.09, "BEEF-vdW": 2.17, "r²SCAN+rVV10": 2.29, "range": "0.25 eV, 12% of their mean size"}, "rev-vdW-DF2_zero_point_change_to_the_top_eV": -0.04, "rev-vdW-DF2_prefactor_at_300_°C_per_s": "8.0e+12", "log10_rate_constant_per_s": {"rev-vdW-DF2": [-8.5, -4.8, -2.1], "RPBE": [-9.1, -5.2, -2.5], "BEEF-vdW": [-9.8, -5.8, -3.0], "r²SCAN+rVV10": [-11.2, -6.9, -3.9], "range": [2.7, 2.1, 1.8]}}, "outward": {"barrier_eV": {"rev-vdW-DF2": 0.62, "RPBE": 0.67, "BEEF-vdW": 0.65, "r²SCAN+rVV10": 0.66, "range": "0.05 eV, 8% of their mean size"}, "rev-vdW-DF2_zero_point_change_to_the_top_eV": -0.03, "rev-vdW-DF2_prefactor_at_300_°C_per_s": "6.6e+12", "log10_rate_constant_per_s": {"rev-vdW-DF2": [6.5, 7.7, 8.4], "RPBE": [5.9, 7.2, 8.0], "BEEF-vdW": [6.2, 7.4, 8.2], "r²SCAN+rVV10": [6.1, 7.3, 8.2], "range": [0.6, 0.5, 0.4]}}, "top_in_rev-vdW-DF2": {"depth_Å": 1.67, "height_over_the_clean_face's_outermost_atoms_Å": -1.64, "nearest_neighbours_Å": {"Si": [1.7], "Co": [1.93]}, "nearest_other_guest_Å": 2.8, "bader_charge_e": -1.42, "largest_move_of_a_film_atom_Å": 1.0, "strain_energy_of_the_film_without_its_guests_on_the_structures_mesh_eV": 6.05, "wavenumbers_cm-1": "374 669", "it_and_its_neighbours_Å": "O 0.00 0.00 -1.64; Si 1.49 -0.75 -1.94; Co -1.68 -0.91 -1.37; O -0.16 1.45 0.77; O 1.21 -3.42 1.28; O 1.41 3.63 1.16; O -1.55 -0.84 1.68; O -4.11 -0.78 1.07; O 0.98 -0.79 0.85; O -2.96 -3.13 0.88"}, "minima_on_its_two_sides_in_rev-vdW-DF2": {"outer": {"is": "shallow", "depth_Å": 1.19, "eV_against_the_top_on_the_structures_mesh": -2.06}, "inner": {"is": "deep", "depth_Å": 2.59, "eV_against_the_top_on_the_structures_mesh": -0.62}}}}, "doubts": ["Some of these results are doubtful; see the notes after them."], "notes_on_the_results": {"doubts": ["The shallow state isn't the lowest that was found. A structure with one of the film's atoms moved by over 1.5 Å lies 0.29 eV lower, in rev-vdW-DF2 on the structures' mesh, and such structures weren't sought for themselves.", "The top before the shallow state has a minimum on its inner side that lies 0.29 eV under that side's state, so the barrier from there is that much higher."]}, "run_times": ["rev-vdW-DF2 single points on a crystal at several volumes in VASP (3 atoms): 390 s on 16 vCPUs (AMD EPYC).", "RPBE single points on a crystal at several volumes in VASP (3 atoms): 37 s on 16 vCPUs (AMD EPYC).", "BEEF-vdW single points on a crystal at several volumes in VASP (3 atoms): 445 s on 16 vCPUs (AMD EPYC).", "r²SCAN+rVV10 single points on a crystal at several volumes in VASP (3 atoms): 148 s on 16 vCPUs (AMD EPYC).", "a search with the learned potential PET-MAD, 9 runs (72 to 80 atoms): 18 to 4,196 s each on 16 vCPUs (AMD EPYC, Intel Xeon).", "rev-vdW-DF2 relaxation of a slab in VASP, with the learned potential PET-MAD choosing the steps, 15 runs (72 to 80 atoms): 243 to 747 s each on 16 vCPUs (AMD EPYC, Intel Xeon).", "rev-vdW-DF2 single point on a slab in VASP, with Bader's charges by critic2, 9 runs (72 to 80 atoms): 504 to 993 s each on 16 vCPUs (AMD EPYC, Intel Xeon).", "RPBE, BEEF-vdW and r²SCAN+rVV10 single points on a slab in VASP, 6 runs (72 to 80 atoms): 2,186 to 5,113 s each on 16 vCPUs (AMD EPYC, Intel Xeon).", "rev-vdW-DF2 test for spin in VASP (72 atoms): 1,066 s on 16 vCPUs (AMD EPYC).", "rev-vdW-DF2 test for spin, force constants of a guest, and single point without it in VASP, 6 runs (80 atoms): 1,012 to 1,820 s each on 16 vCPUs (AMD EPYC, Intel Xeon).", "rev-vdW-DF2 search for a saddle in VASP, with the learned potential PET-MAD choosing the steps, 6 runs (80 atoms): 770 to 1,620 s each on 16 vCPUs (AMD EPYC).", "rev-vdW-DF2 relaxations from a saddle's two sides in VASP, with the learned potential PET-MAD choosing the steps, 2 runs (80 atoms): 1,092 to 2,716 s each on 16 vCPUs (AMD EPYC, Intel Xeon).", "rev-vdW-DF2 relaxation of a molecule, and its single points in four functionals, in VASP, 2 runs (2 to 3 atoms): 132 to 209 s each on 16 vCPUs (AMD EPYC)."]}